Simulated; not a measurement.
{"formula": "Ag6Mo10O33", "space_group": "P-1", "property": "point defect", "of": {"defect": "S on O's site", "site": ["O", "2i", 0.0373, 0.6201, 0.6264]}, "method": {"name": "HSE06 supercell at one k-point, with the atoms held where r²SCAN left them after a search in PBEsol, and corrected for its size", "program": "VASP 6.6.1, with our DFT code for the band gap and the permittivities, and pydefect 0.10.1 for the correction"}, "notes": ["Charges from +2 to −2 were calculated, in a supercell of 98 atoms whose images lie 9.5 Å apart. There, at one mean-value k-point, away from Γ, VASP relaxed 17 defect structures with PBEsol, and then, with r²SCAN, the best at each charge that the defect held. A relaxation stops, often at its first step in the second functional, once it is predicted to gain under 4 meV more in the first or 8 meV in the second, and that gain is counted. One that runs out of steps may have up to 50 meV left. The size correction (after Kumagai and Oba) uses a static permittivity of 12 to 30 by axis. Of three sites it is on the one that is lowest at a charge of 0, by 0.34 and 2.08 eV in PBEsol. Its other charges were started only there, and on another site its levels may differ. Of the 17 sites that O has, only three were calculated.", "An electron that might trap itself beside it wasn't sought. Only the nearest neighbours are listed, so longer bonds may be left out.", "The remaining notes are on the crystal's structure and ground state.", "r²SCAN puts Cu's and Ag's filled d levels too high, so such a compound's gap is typically 0.8 to 1.5 eV too narrow, and can close."], "caution": "Some of these results are doubtful; see the notes after them.", "structure": {"cell": {"a": 7.527, "b": 8.18, "c": 11.269, "alpha": 83.68, "beta": 77.36, "gamma": 74.75}, "sites": [["Ag", "2i", 0.1606, 0.478, 0.2098], ["Ag", "2i", 0.347, 0.0146, 0.2474], ["Ag", "2i", 0.494, 0.4472, 0.7621], ["Mo", "2i", 0.0678, 0.7647, 0.5074], ["Mo", "2i", 0.1505, 0.2041, 0.97], ["Mo", "2i", 0.182, -0.0007, 0.6842], ["Mo", "2i", 0.2904, 0.797, 0.9836], ["Mo", "2i", 0.4348, 0.2281, 0.4922], ["O", "1a", 0, 0, 0], ["O", "2i", 0.0302, 0.0115, 0.3764], ["O", "2i", 0.0373, 0.6201, 0.6264], ["O", "2i", 0.0993, 0.1713, 0.7742], ["O", "2i", 0.1054, 0.6686, 0.0218], ["O", "2i", 0.1787, 0.2122, 0.1181], ["O", "2i", 0.1778, 0.6512, 0.3814], ["O", "2i", 0.1864, 0.1756, 0.5188], ["O", "2i", 0.215, 0.8273, 0.7879], ["O", "2i", 0.2574, 0.3539, 0.8887], ["O", "2i", 0.2937, 0.8242, 0.5303], ["O", "2i", 0.327, 0.8006, 0.1301], ["O", "2i", 0.3484, 0.0065, 0.9208], ["O", "2i", 0.3915, 0.3826, 0.5917], ["O", "2i", 0.4049, 0.3306, 0.3531], ["O", "2i", 0.4432, 0.0148, 0.6216], ["O", "2i", 0.4839, 0.6509, 0.9147]], "relaxed_in": "r²SCAN", "starting_structure": "a calculated one from the Materials Project"}, "values": {"host_band_gap_eV": 3.12, "stable_charges": null, "transition_levels": [{"charges": "+2/0", "above_valence_band_eV": 0.74, "below_conduction_band_eV": 2.38}, {"charges": "0/-1", "above_valence_band_eV": null, "below_conduction_band_eV": null}]}, "ground_state": {"method": "r²SCAN", "program": "our DFT code", "energy_above_hull_meV_per_atom": 15, "magnetic_order": "none"}, "notes_on_the_results": {"notes": ["VASP then ran HSE06 on five of the defect's structures and on the perfect cell, with the atoms held. Those are the states that were stable in r²SCAN or might become so, and the hybrid hasn't tested any other charge. The valence-band top is the perfect cell's highest level, moved by r²SCAN's step from its k-point to the true top, and the gap of 3.1 eV is HSE06's by our DFT code.", "The study in r²SCAN has these doubts. At a charge of −1, but for the move of the conduction-band bottom to HSE06's, electrons are bound hardly more deeply than in the perfect crystal, if at all, and may lie on the host. So that charge isn't counted. Whether a charge more negative than 0 is stable isn't known, since that turns on an energy that this method can't give. The hybrid ran only on its structures, so a level beside a charge of −1 isn't settled here either.", "As the Fermi level rises through the gap, the defect's charge seems to go from +2 to 0, then −1. (+2/0) lies 0.74 eV above the valence-band top and 2.38 eV below the conduction-band bottom. It takes more than one electron at once, but there the charge +1 lies 0.08 eV higher, so near that a negative U isn't shown. (0/−1) isn't settled, and came out 2.71 eV above the valence-band top and 0.41 eV below the conduction-band bottom.", "Counting from the valence-band top, the study from r²SCAN's energies, in the same gap, has (+2/+1) at 0.32 eV; (+1/0) at 0.80 eV; (0/−1) at 2.66 eV. Not all of that study's levels are settled.", "At a charge of 0, it has 1 Mo at 2.16 Å and 1 Ag at 2.43 Å, where O had 1 Mo at 1.71 Å and 1 Ag at 2.32 Å, and lies 0.5 Å off the site. At a charge of −1, with one unpaired electron and 63% of the atoms' spin on one Mo, it has 1 Mo at 2.20 Å and 1 Ag at 2.41 Å, where O had 1 Mo at 1.71 Å and 1 Ag at 2.32 Å, and lies 0.5 Å off the site. At a charge of +2, it has 1 O at 1.71 Å, where O had 1 Mo at 1.71 Å (of which 1 Mo is now 2.27 Å away), and lies 0.7 Å off the site.", "At a charge of +1, HSE06 leaves a force of 1.2 eV/Å, net of any in the perfect cell, on an atom of a localised state that misses being stable by 0.08 eV, so that state might gain up to some tenths of an eV by relaxing.", "In the study in r²SCAN, the last hole at a charge of +2 is bound hardly more deeply, if at all, than one that traps itself in the perfect crystal, which gains 0.72 eV with its self-interaction avoided. So it may belong or pass to the host, and that charge may not be stable. In such a compound of Mo, HSE06's gap may be too wide as well as too narrow, and the levels' depths err with it."], "on_the_method": {"known_error": "This sort of defect wasn't checked systematically, but donors' levels deeper than 0.1 eV were 0.3 eV from measured ones on average, and anion vacancies' 0.5 eV."}}, "run_times": {"this_property": ["Our DFT code, r²SCAN single point (49 atoms, 18 k-points): 11 s on 16 vCPUs (AMD EPYC).", "Our DFT code, HSE06 single point with band energies (49 atoms, 18 k-points, bands at 4 k-points): 8.1 min on 32 vCPUs (AMD EPYC).", "Our DFT code, r²SCAN single point with band energies (49 atoms, 32 k-points, bands at 4 k-points): 18 s on 16 vCPUs (AMD EPYC).", "Our DFT code, r²SCAN DFPT Γ-point phonons, permittivity and Born charges with their ground state (49 atoms, 32 k-points, further k-points of its own for the field's response): 8.8 min on 16 vCPUs (AMD EPYC).", "Our DFT code, r²SCAN DFPT Γ-point phonons with their ground state (49 atoms, 96 k-points): 34 min on 16 vCPUs (AMD EPYC).", "pydefect, finite-size charge corrections, 26 runs: 3 to 9 s each on 4 vCPUs, summing to 1.9 min.", "Its runs, timed or not, include those on the perfect crystal, and the semilocal search for the defect's structures."]}}